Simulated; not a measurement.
{"material": "C2/c Ta₂O₅(111) on Im-3m W(100)", "what": "A dielectric film's permittivity, and the inverse capacitance of its ideal interface, calculated in r²SCAN+rVV10", "check_against_measurements": "The interface capacitance from this method failed its check against measurements, so it is only an ideal, abrupt interface's and shouldn't be taken for a real device's. On six measured capacitors it did worse than guessing, being about 60 m²/F too low for two of amorphous Al₂O₃, for which sapphire stood in, and from 7 too low to 9 too high for the others. The permittivities were far better than guessing, but also missed the bars that were set beforehand: the static one through a few crystals with soft modes, and the electronic one narrowly.", "cell": {"method": "Both lattices are from r²SCAN+rVV10 in VASP, and the electrode is strained to fit the film. This is the pair's smallest fit, whose faces needn't be those that would grow. The learned potential PET-MAD, with D3's dispersion, relaxed 32 placings and chose the endings and how the two lie. r²SCAN+rVV10 in our DFT code then relaxed the stack to 0.01 eV/Å, within any symmetry that it nearly had, and with the electrode's last 3 Å held where that potential left it. The DFT runs have no spin. It wasn't searched for unstable modes, and nothing tests whether the two would react.", "film": {"bulk_lattice_lengths_A": [12.798, 4.838, 5.511], "atoms": 98, "thickness_between_outer_atoms_A": 22.4, "plane_at_the_interface_before_relaxing": "2 O"}, "electrode": {"bulk_lattice_lengths_A": [3.159, 3.159, 3.159], "atoms": 35, "thickness_between_outer_atoms_A": 9.4, "plane_at_the_interface_before_relaxing": "5 W", "strain_in_the_plane": "+4.9% and −4.3%"}, "shortest_distance_across": "1.90 Å, from the electrode's W to the film's O"}, "warnings": ["This is the B form of Ta₂O₅, which is made under pressure, and not the form of usual films."], "definitions": "The permittivity is along the film's normal. For a film of thickness t, 1/C per area is t/(ε ε₀) plus this one interface's inverse capacitance, and a capacitor's other interface adds its own. t counts from where the film would begin if all its atoms had the density of its middle, and each Å by which that plane is moved into the film adds 11.29/ε m²/F. A negative value only means that the film acts thinner than t. The added oxide thickness is the same quantity in Å of SiO₂. The electrode's imperfect screening is included. A small part of that, the Fermi level's rise within its bands, was worked out from its levels outside the program. Here t counts from 1.10 Å above the electrode's highest atom. Our DFT code's own output counts t from the input's dielectric_boundary, midway between the two sides, and lacks that small part, so it prints another value.", "with_relaxed_ions": {"method": "r²SCAN+rVV10, on 4×4 k-points with 0.15 eV of Gaussian smearing. A charged sheet over the film draws in 3×10¹² electrons per cm², and the values come from a straight line through the potential's change in the film. The ions relax in its field, at 0 K, with the film free along its normal and in shear but clamped in its plane. Constant forces cancel those that the first relaxation left.", "program": "Our DFT code (PAW, 500 eV)", "known_error": "The permittivity was a median of 4% from measurements at room temperature, on 39 crystals, but four of the five measured above 30 came out 18 to 110% too high. The inverse capacitance failed its check, and in trials on about 40 stacks a thicker film, a tighter relaxation or an electrode's finer k-mesh moved it by up to 0.8 m²/F, but for one that then fell into another structure.", "warnings": ["Some of these results are doubtful; see the notes after them."], "why_null": "The film is too thin or uneven for one permittivity, which varies by 13% in its middle.", "errors_from_the_lines_bend_and_any_leak_alone": {"permittivity": 4.0, "inverse_capacitance_m2_per_F": 0.7}, "static_permittivity": null, "inverse_interface_capacitance_m2_per_F": 0.0, "added_oxide_thickness_A": 0.0, "notes_on_the_results": {"warnings": ["The gate stack's results may be inaccurate because the permittivity varies by 13.2% near the middle of the film. Use a thicker film of one material."]}}, "with_frozen_ions": {"method": "r²SCAN+rVV10, on 4×4 k-points with 0.15 eV of Gaussian smearing. A charged sheet over the film draws in 3×10¹² electrons per cm², and the values come from a straight line through the potential's change in the film. The ions are frozen.", "program": "Our DFT code (PAW, 500 eV)", "known_error": "The permittivity was 5% too high on average, against 36 measured crystals. This inverse capacitance wasn't compared with measurements. A k-mesh twice as fine moved it by up to 0.3 m²/F on ten electrodes. VASP repeated it within 0.5 on five of the six stacks that had a value in both codes.", "warnings": ["Some of these results are doubtful; see the notes after them."], "errors_from_the_lines_bend_and_any_leak_alone": {"permittivity": 0.08, "inverse_capacitance_m2_per_F": 0.4}, "electronic_permittivity": 5.03, "inverse_interface_capacitance_m2_per_F": -2.4, "added_oxide_thickness_A": -0.8, "notes_on_the_results": {"warnings": ["The gate stack's results may be inaccurate because the permittivity varies by 1.5% near the middle of the film. Use a thicker film of one material."]}}, "bulk_crystal": {"method": "The dielectric response of the film's bulk crystal in r²SCAN+rVV10, along the film's normal, at 0 K and in a fixed cell", "program": "our DFT code", "known_error": "Against measurements, the electronic value was 5% too high on average (41 crystals). The static one was a median of 5% off (43), but up to 60% too high where a mode is soft, and over three times too high in rutile.", "pressure_at_this_lattice_GPa": 0.1, "static_permittivity": 26.0, "electronic_permittivity": 5.01}, "structure": {"about": "As relaxed above. The first 98 atoms are the film's.", "cell_in_the_plane_A": [[6.841, 0.0], [-0.434, 7.32]], "symbols": "O O O Ta O Ta O O Ta O Ta O O O O O O Ta O Ta O O Ta O Ta O O O O O O Ta O Ta O O Ta O Ta O O O O O O Ta O Ta O O Ta O Ta O O O O O O Ta O Ta O O Ta O Ta O O O O O O Ta O Ta O O Ta O Ta O O O O O O Ta O Ta O O Ta O Ta O O O W W W W W W W W W W W W W W W W W W W W W W W W W W W W W W W W W W W", "positions_A": "5.51 2.06 39.31; 1.57 2.75 39.17; 0.17 7.26 38.71; 5.57 0.26 38.52; 3.59 0.20 38.55; 5.26 3.69 38.34; 5.03 5.47 38.85; 1.90 5.16 37.88; 1.69 6.95 37.54; 3.79 3.22 37.38; 1.82 3.23 37.53; -0.18 3.75 37.11; 5.69 0.75 36.80; 1.45 1.47 36.62; 0.24 6.32 35.96; 2.80 6.96 35.86; 1.85 4.09 35.35; -0.10 4.62 35.06; 4.80 4.68 35.14; 0.13 0.89 35.13; 6.57 2.64 34.75; 3.69 2.10 34.56; 3.39 3.87 34.15; 5.52 0.08 34.17; 3.62 0.17 34.14; 1.56 0.70 33.84; 0.16 5.16 33.35; 2.76 5.74 33.28; 1.98 3.28 32.64; 4.54 3.87 32.52; 3.60 0.97 32.13; 1.57 1.52 31.84; 6.50 1.59 31.83; 1.40 5.15 31.77; 1.05 6.91 31.37; 5.00 6.32 31.25; 5.10 0.76 30.85; -0.01 4.31 30.80; 4.92 4.40 30.79; 2.89 4.94 30.51; 1.91 2.06 30.11; 4.49 2.63 29.98; 3.71 0.18 29.36; 6.27 0.77 29.23; 4.90 5.20 28.79; 2.89 5.74 28.52; 0.97 5.82 28.51; 3.08 2.05 28.52; 2.77 3.81 28.08; -0.12 3.23 27.93; 6.43 5.00 27.49; 1.69 1.21 27.52; 6.62 1.30 27.51; 4.59 1.84 27.23; 3.20 6.28 26.79; 5.77 6.87 26.68; 4.98 4.40 26.05; 0.70 5.01 25.87; 6.58 2.10 25.51; 4.54 2.64 25.27; 2.64 2.73 25.26; 4.38 6.28 25.19; 4.46 0.72 24.79; 1.59 0.14 24.63; 1.24 1.90 24.25; 2.99 5.43 24.19; 1.09 5.54 24.12; 5.87 6.07 23.92; 4.86 3.16 23.52; 0.62 3.76 23.38; 6.70 1.31 22.74; 2.44 1.94 22.67; 1.03 6.31 22.17; 5.90 6.84 21.95; 3.97 6.96 21.92; 6.01 3.16 21.95; 5.71 4.91 21.50; 2.88 4.42 21.13; 2.69 6.26 20.70; 4.65 2.34 20.86; 2.74 2.48 20.95; 0.70 2.99 20.66; 6.54 0.02 20.17; 2.23 0.74 20.10; 1.14 5.60 19.33; 3.70 6.50 19.19; 2.62 3.06 18.87; 0.69 3.80 18.77; 5.62 4.08 18.75; 0.79 0.14 18.59; 0.35 1.88 18.26; 4.55 1.58 17.39; 4.18 3.41 17.81; 5.89 6.65 17.37; 3.85 6.93 17.13; 2.29 0.09 17.28; 0.86 4.11 16.93; 3.30 5.00 17.23; 3.25 4.85 6.00; 1.15 5.58 7.40; 3.24 4.85 9.02; 1.14 5.58 10.58; 3.24 4.85 12.14; 1.15 5.57 13.73; 2.16 0.28 15.24; 4.79 1.92 6.00; 2.69 2.65 7.40; 4.79 1.92 9.02; 2.69 2.65 10.58; 4.78 1.92 12.18; 2.68 2.62 13.79; 3.32 4.83 15.22; 0.60 3.39 6.00; 5.34 4.12 7.40; 0.59 3.38 9.02; 5.34 4.11 10.57; 0.60 3.37 12.13; 5.32 4.17 13.71; 5.90 6.47 15.26; 2.14 0.46 6.00; 0.04 1.19 7.40; 2.14 0.45 9.02; 0.04 1.19 10.58; 2.15 0.45 12.14; 0.05 1.17 13.74; 0.43 3.40 15.22; 5.90 6.31 6.00; 3.80 7.04 7.40; 5.89 6.31 9.01; 3.80 7.05 10.58; 5.89 6.32 12.13; 3.80 7.05 13.79; 4.83 2.00 15.36"}, "run_times": ["structure search with the learned potential PET-MAD and D3 (133 atoms): 203 s on 16 vCPUs (AMD EPYC).", "r²SCAN+rVV10 relaxation of the stack in our DFT code (133 atoms): 2,394 s on 16 vCPUs (AMD EPYC).", "r²SCAN+rVV10 gating of the stack with frozen ions in our DFT code (133 atoms): 629 s on 32 vCPUs (AMD EPYC).", "r²SCAN+rVV10 gating of the stack with relaxed ions in our DFT code (133 atoms): 4,295 s on 60 vCPUs (Intel Xeon).", "r²SCAN+rVV10 dielectric response of the bulk crystal in our DFT code (14 atoms): 169 s on 16 vCPUs (AMD EPYC)."]}